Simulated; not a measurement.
{"formula": "GaTaO4", "space_group": "I4_1md", "property": "relaxed structure and formation energy", "method": {"name": "r²SCAN", "program": "dft", "known_error": "On oxides and halides in our tests, it missed measured formation enthalpies by 0.07 eV per atom and volumes by 1% on average. Its competing phases and elements may have used any of our builds. Put on one zero, their energies agreed within 0.13 meV per atom in nine of ten, but about one magnetic run in fifty ended in another state."}, "notes": ["A learned potential took the relaxation's first steps, and DFT finished it. No distortion of lower symmetry was looked for, except any that an order of spins or orbitals brings, so the crystal may be unstable against one.", "The values with spin–orbit coupling rest on a further run, with no atom moved. All the others leave it out.", "The hull is built from a list of measured and predicted phases of these elements, in the same method. Most of those were relaxed by a learned potential and then loosely by DFT, which in a few left the potential's cell as it was.", "In our tests the cohesive energies of 22 transition metals missed by 0.4 eV per atom on average, and a compound carries its elements' errors in proportion.", "A label such as O1 counts that element's sites, in the structure's order.", "The formation energy is relative to α-Ga, bcc Ta and O₂ molecules.", "The gap in r²SCAN is typically 20 to 30% too narrow, by our tests."], "structure": {"cell": {"a": 6.56, "c": 6.051}, "sites": [["Ga", "4a", 0, 0, 0], ["Ta", "4a", 0, 0, 0.49], ["O", "8b", 0, 0.1956, 0.7513], ["O", "8b", 0, 0.2006, 0.2571]], "relaxed_in": "r²SCAN", "before_relaxation": {"source": "a calculated one from the Alexandria database", "space_group": "I4_1md", "cell": {"a": 6.639, "c": 6.119}, "sites": [["Ga", "4a", 0, 0, 0], ["Ta", "4a", 0, 0, 0.4908], ["O", "8b", 0, 0.1954, 0.7502], ["O", "8b", 0, 0.2007, 0.2594]]}}, "values": {"formation_energy_eV_per_atom": -2.648, "energy_above_hull_meV_per_atom": 40, "cohesive_energy_eV_per_atom": 6.34, "band_gap_eV": 2.94, "gap_is_direct": true, "least_direct_gap_eV": 2.94, "density_g_per_cm3": 8.03, "volume_Å3_per_atom": 10.85, "magnetic_order": "none", "formation_energy_with_spin_orbit_eV_per_atom": -2.646, "band_gap_with_spin_orbit_eV": 2.93, "least_direct_gap_with_spin_orbit_eV": 2.93, "dimensions_of_bonding": 3, "is_polar": true, "nearest_neighbours_Å": {"Ta–O": 1.93, "Ga–O": 1.96}, "neighbours": {"Ga": "6 O (2 at 1.96, 2 at 1.98 and 2 at 2.04 Å) [GaO₆ octahedron, angles 80 to 99°]", "Ta": "6 O (2 at 1.93, 2 at 2.00 and 2 at 2.04 Å) [TaO₆ octahedron, angles 78 to 98°]", "O1": "1 Ga at 1.98 Å and 2 Ta at 2.00 and 2.04 Å", "O2": "1 Ta at 1.93 Å and 2 Ga at 1.96 and 2.04 Å"}, "shortest_distances_of_other_pairs_Å": {"Ga–Ta": 2.96, "Ga–Ga": 3.61, "Ta–Ta": 3.61}, "lowest_mixture_of_other_formulas": [{"formula": "Ta2O5", "space_group": "C2/c", "share_of_atoms": 0.583, "formation_energy_eV_per_atom": -3.09, "structure_is_by_analogy": true}, {"formula": "Ga2O3", "space_group": "C2/m", "share_of_atoms": 0.417, "formation_energy_eV_per_atom": -2.087, "structure_is_from": "the Materials Project"}], "energy_above_that_mixture_meV_per_atom": 24}, "measured": ["Measured on GaTaO4 (P2/c): band gap 4.61 eV (powder, diffuse reflectance)."], "notes_on_the_results": {"notes": ["Through its 6 O, Ga shares edges with 2 Ta, and corners with 4 Ga (Ga–O–Ga 129°) and 4 Ta. Through its 6 O, Ta shares edges with 2 Ga, and corners with 4 Ga and 4 Ta (Ta–O–Ta 127°).", "The crystal lies 40 meV per atom above another structure of this formula, one built by analogy with a form of InTaO₄, in space group P2/c. That structure has a formation energy of −2.687 eV per atom and 10.6 Å³ per atom, and is listed with 12 atoms in its primitive cell. On its own mesh of k-points, that structure's gap is 4.1 eV in r²SCAN.", "No moments survive from a start with parallel spins.", "The band gap is direct, at Γ."]}, "run_times": {"relaxation_and_ground_state": ["The learned potential PET-MAD, first guess at the structure, which DFT may not use (12 atoms): 15 s on 4 vCPUs (AMD EPYC).", "r²SCAN single point, 3 runs (12 atoms): from 7 s (45 k-points) to 11 s (7×7×7 k-mesh) on 4 vCPUs (AMD EPYC), summing to 27 s.", "r²SCAN relaxation (12 atoms, 4×4×4 k-mesh, 6 steps): 10 s on 4 vCPUs (AMD EPYC).", "r²SCAN single point with band energies, 2 runs (12 atoms, 4×4×4 k-mesh): 6 s (bands at 3 k-points) and 12 s (bands at 59 k-points) on 4 vCPUs (AMD EPYC).", "r²SCAN+SOC single point with band energies (12 atoms, 45 k-points, bands at 8 k-points): 16 s on 4 vCPUs (AMD EPYC).", "Together these used 5.7 vCPU-minutes."]}}